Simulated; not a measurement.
{"step": "SiBrCl2* → SiBrCl* + Cl*", "face": "ScSi(010)", "about": "Part of a network of reactions for the thermal atomic layer deposition of ScSi on itself. The slab was cut from the crystal at rev-vdW-DF2's lattice (a = 3.975, b = 9.870, c = 3.658 Å), and is 7.6 Å thick, with its lowest 50% of atoms held and Sc and Si outermost. In rev-vdW-DF2 it had the lowest surface energy of 26 endings of 9 low-index faces that aren't polar, each in its smallest cell, at chemical potentials midway between those of the film's equilibria with its two neighbouring solids. In rev-vdW-DF2's tests of this slab with Cl, CO and an adatom, a finer k-mesh than the energies' moved an energy of adsorption by up to 0.01 eV (0.6%), a wider cell (where the site was the same) by 0.007 eV (0.3%), and more held layers by 0.02 eV (1.1%), where the percentages are of those energies' mean size. Its low work function can bring the program's warning of density in the vacuum, but 7.5 Å more vacuum moved the energies of HN(CH₃)₂, CH₃ and Br by at most 0.001 eV (0.1% of their binding).", "method": "Plane-wave PAW DFT in our DFT code. rev-vdW-DF2 made the structures and vibrations, from starts that learned potentials proposed, and r²SCAN+rVV10, optB88-vdW and RPBE are single points on those structures. optB88-vdW is close kin to rev-vdW-DF2, so their agreement shows little, and RPBE has no dispersion, so it binds large fragments too weakly. A star marks what is adsorbed. Each fragment is alone in its cell on a clean face, where a film that grows is crowded and rough. Energies are electronic, with no zero-point energy unless they say so. The slab is Sc32Si32, with its lowest 32 atoms held, in a cell of 1.16 nm² by 25 Å, with a dipole correction. Its k-mesh is 2×2 shifted for structures and 3×3 for energies, which are extrapolated from a Gaussian smearing of 0.2 eV. Each energy had a search for lower electronic states. rev-vdW-DF2's also tested for a magnet, and the other methods have spin only where it found one. Wavenumbers are with the slab held still, so by the reduced mass the stretch of a bond to one of its atoms is too low, by up to about half where that atom is much the lighter. Reactants and products are each at their lowest found, and apart, from runs that aren't among those timed here. Atoms count as bonded within 1.22 times the sum of their covalent radii plus 0.1 Å, and hollows of different stacking aren't told apart.", "search": "The learned potential PET-MAD began 18 scans and 40 guesses with the bonds half made, and refined the lowest, which it also tried at 24 other places. Another learned potential climbed from 32 copies of the lowest tops. DFT tried 4 of the lowest paths, and a lower one may exist. Moves between sites and conformers are taken to be faster than the step. One calculator jumped between all these structures, which is the likely cause of any warning on its trajectory's energy.", "known_errors": ["Against 15 barriers of small molecules on Ru, Rh, Ir and NiAl, derived from measurements (three are those of functionals that match molecular beams, one of them RPBE), the mean absolute error was 0.41 eV (46% of the mean size) in rev-vdW-DF2, 0.50 (55%) in r²SCAN+rVV10, 0.35 (39%) in optB88-vdW and 0.16 (18%) in RPBE. On average rev-vdW-DF2 put the 7 from the gas 0.56 eV (77%) too low, the 5 splittings on the surface 0.29 eV (31%) too low and the 3 recombinations 0.28 eV (22%) too high. In rev-vdW-DF2, 29 differences between them of over 0.2 eV (0.87 on average) were 58% off, and 86% had the right sign. So rev-vdW-DF2 missed our pass mark (0.2 eV and 25%, with differences under 50% off and 85% right in sign). RPBE met it. Trends between faces are barely tested. No measured case had a halogen, a precursor or a large ligand, or was on Mo or a silicide.", "A random 162 steps were searched again on PET-MAD alone, about three times as hard and from another seed. In rev-vdW-DF2 its top was over 0.1 eV lower (about 14% of a typical barrier) in 24, and that much higher in 11. Only 10 of the lower ones were converged saddles that lead to the products, and those were at most 0.5 eV lower.", "As a test of the program alone, VASP made r²SCAN+rVV10 single points on the same structures for 1099 steps of smaller fragments without spin. Its barriers differed from our DFT code's by a mean 0.004 eV (0.6% of their mean size), and by at most 0.03."], "outcome": "The top is a saddle that was converged on DFT's forces, with a negative curvature along its mode. DFT relaxations from its two sides gave the structures before and after it. Those could stop at 0.05 eV/Å, so either may be a shelf and no true minimum.", "top_above_the_reactants_eV": {"rev-vdW-DF2": 0.08, "r²SCAN+rVV10": 0.09, "optB88-vdW": 0.07, "RPBE": 0.09, "range": "0.02 eV, of values near zero (0.02 eV without RPBE)"}, "reaction_energy_eV": {"rev-vdW-DF2": -1.24, "r²SCAN+rVV10": -1.27, "optB88-vdW": -1.26, "RPBE": -1.16, "range": "0.11 eV, 9% of their mean size (0.03 eV without RPBE)", "signs": "agree"}, "rates": {"about": "By transition-state theory, at kT/h over the highest in free energy of the top and the two sides, with no tunnelling, diffusion or count of equivalent paths. Where two fragments meet, a constant is per site, and is to be multiplied by both coverages. The adsorbate's atoms vibrate harmonically on a rigid slab, with imaginary modes and those under 50 cm⁻¹ raised to that, which understates the entropy of what is loosely bound.", "°C": [200, 300, 400], "forward": {"rev-vdW-DF2_zero_point_change_to_the_top_eV": -0.01, "rev-vdW-DF2_prefactor_over_the_top_at_300_°C_per_s": "2.3e+12", "log10_rate_constant_per_s": {"rev-vdW-DF2": [11.6, 11.8, 11.9], "r²SCAN+rVV10": [11.5, 11.6, 11.8], "optB88-vdW": [11.7, 11.8, 11.9], "RPBE": [11.5, 11.6, 11.8], "range": [0.2, 0.2, 0.1], "range_without_RPBE": [0.2, 0.2, 0.1]}}, "backward": {"rev-vdW-DF2_zero_point_change_to_the_top_eV": 0.0, "rev-vdW-DF2_prefactor_over_the_top_at_300_°C_per_s": "3.0e+12", "log10_rate_constant_per_s": {"rev-vdW-DF2": [-1.5, 0.9, 2.6], "r²SCAN+rVV10": [-2.0, 0.5, 2.3], "optB88-vdW": [-1.8, 0.7, 2.5], "RPBE": [-0.9, 1.4, 3.1], "range": [1.1, 0.9, 0.8], "range_without_RPBE": [0.5, 0.4, 0.3]}}}, "in_rev-vdW-DF2": {"apart": {"SiBrCl2*": "Cl to 1 Sc; Si to 1 Sc; Br to 2 Sc", "Cl*": "Cl to 2 Sc", "SiBrCl*": "Cl to 2 Sc; Si to 4 Sc and 1 Si; Br to 2 Sc"}, "along_the_path": {"before": {"eV_against_the_top_on_the_structures_mesh": 0.0, "parting_Cl1–Si2_Å": 2.45, "bonded": "Cl to 2 Sc; Si to 1 Sc; Br to 1 Sc"}, "top": {"eV_against_the_top_on_the_structures_mesh": 0.0, "parting_Cl1–Si2_Å": 2.59, "bonded": "Cl to 2 Sc; Si to 1 Sc; Br to 1 Sc"}, "after": {"eV_against_the_top_on_the_structures_mesh": -0.04, "parting_Cl1–Si2_Å": 3.22, "bonded": "Cl to 2 Sc; Si to 1 Sc; Br to 1 Sc"}}, "at_the_top": {"bonds_to_the_slab_Å": {"Cl1–Sc(s)": [2.68, 2.72], "Si2–Sc(s)": [2.67], "Br4–Sc(s)": [2.73]}, "own_bonds_Å": {"Cl1–Si2": 2.59, "Si2–Cl3": 2.12, "Si2–Br4": 2.51}, "bader_charge_e": -1.2, "bader_charges_e": {"Cl1": -0.71, "Si2": 0.87, "Cl3": -0.73, "Br4": -0.63}, "work_function_eV": {"clean": 2.93, "with_it": 4.04}, "d_band_centre_of_the_bonded_atoms_when_clean_eV": 1.38, "largest_move_of_a_slab_atom_Å": 0.17, "wavenumbers_cm-1": "15i 38 49 69 82 105 124 129 153 203 237 445", "structure_Å": "Cl1 0.00 0.00 2.18; Si2 2.36 -1.08 2.17; Cl3 2.65 -0.34 4.14; Br4 1.30 -3.27 2.77; Sc(s) 1.01 1.37 0.12; Sc(s) -1.34 -1.16 0.12; Sc(s) 3.96 -1.21 0.04; Sc(s) 1.50 -3.90 0.13"}}, "run_times": ["a search for a fragment's poses with the learned potential PET-MAD (68 atoms): 362 s on 16 vCPUs (AMD EPYC).", "a search for a step's saddles with the learned potential PET-MAD (68 atoms): 624 s on 16 vCPUs (AMD EPYC).", "rev-vdW-DF2 search for a saddle and its ends in our DFT code, with the learned potential PET-MAD choosing the steps, 2 runs (68 atoms): 183 to 809 s each on 16 vCPUs (AMD EPYC, Intel Xeon).", "rev-vdW-DF2 relaxation of a slab in our DFT code (64 atoms): 66 s on 16 vCPUs (Intel Xeon).", "rev-vdW-DF2 single point on a slab in our DFT code, with a search for lower electronic states, 3 runs (64 to 68 atoms): 26 to 382 s each on 16 vCPUs (AMD EPYC, Intel Xeon).", "r²SCAN+rVV10 single point on a slab in our DFT code, with a search for lower electronic states, 2 runs (64 to 68 atoms): 90 to 99 s each on 16 vCPUs (AMD EPYC).", "optB88-vdW single point on a slab in our DFT code, with a search for lower electronic states, 2 runs (64 to 68 atoms): 34 to 35 s each on 16 vCPUs (AMD EPYC).", "RPBE single point on a slab in our DFT code, with a search for lower electronic states, 2 runs (64 to 68 atoms): 48 to 54 s each on 16 vCPUs (Intel Xeon).", "searches for saddles and their ends with a learned potential, and not DFT (68 atoms): 17 s on one shared H100.", "rev-vdW-DF2 force constants of an adsorbate by finite differences in our DFT code (68 atoms): 352 s on 16 vCPUs (AMD EPYC)."]}